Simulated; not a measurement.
{"formula": "CeCuSn", "space_group": "P6_3mc", "property": "altermagnetism and spin splitting", "method": {"name": "r²SCAN", "program": "dft", "known_error": "Its classing of a given order agreed with a second analysis for all 137 antiferromagnets in our tests, so it is as sure as the calculated order and structure."}, "notes": ["These values belong to the calculated collinear order, which may well not be the real one, and another order would have others.", "The values leave out spin–orbit coupling.", "The remaining notes are on the crystal's structure and ground state.", "r²SCAN leaves the 4f electron of trivalent Ce at the Fermi level, which can make an insulator a metal. A partly filled 4f shell has several states in r²SCAN, and a calculation can end in one that is up to 0.1 eV per atom above the lowest.", "r²SCAN can give a metal moments that are too large, or that the real one lacks, and can choose the wrong order."], "values": {"is_altermagnet": false, "largest_spin_moment_within_a_sphere_μB": 1.01, "best_other_order_less_best_altermagnet_meV_per_magnetic_atom": -41}, "structure": {"cell": {"a": 4.594, "c": 7.778}, "sites": [["Ce", "2a", 0, 0, 0], ["Cu", "2b", "1/3", "2/3", 0.2006], ["Sn", "2b", "1/3", "2/3", 0.7661]], "relaxed_in": "r²SCAN", "starting_structure": "a calculated one from the Materials Project"}, "ground_state": {"method": "r²SCAN", "program": "dft", "energy_above_hull_meV_per_atom": 0, "magnetic_order": "antiferromagnetic"}, "notes_on_the_results": {"notes": ["In the calculated order, spins are parallel out to 3.89 Å, and opposed in 2/3 of the Ce–Ce pairs at 4.59 Å and in 2/3 at 6.02 Å. The real crystal's pattern can be another.", "It isn't an altermagnet, since a translation takes one spin's atoms to the other's, which makes the two spins' bands the same at every k-point. Of the orders that were searched, the best altermagnet lies 41 meV per Ce higher. That compares the best order of each sort on the structure and k-points of the search's rougher runs, and so leaves out what each gains by relaxing."]}}